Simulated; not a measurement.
{"formula": "SrRuO3", "space_group": "I4/mcm", "property": "barrier to an atom's migration", "of": {"atom": "O", "mechanism": "vacancy", "path": "the easiest"}, "method": {"name": "r²SCAN in a supercell, on paths from nudged elastic bands in the learned potential PET-OMat", "program": "The DFT code, with UPET 0.3.1 and ASE 3.30 for the paths"}, "notes": ["Those differ slightly, which adds to the error of any difference between the runs, and can by itself fail a check.", "The barrier is the least energy, above the lowest form of one isolated vacancy, at which the hops that were found join into an endless path. The energy to make the vacancy, its binding to other defects, and zero-point motion are left out.", "The supercell has 80 atoms and repeats every 11.0 Å, with the crystal's lattice held. The vacancy is neutral, since the crystal comes out as a metal. If the real one has a gap, its vacancy may be charged, and have another barrier.", "The potential's own values and the size corrections come from structures that the learned potential PET-OMat relaxed and DFT didn't. The potential was trained on PBE.", "Each energy has its own size correction, for the strain between the defect and its periodic copies, which the potential finds in a cell of 320 atoms.", "An element's sites are numbered in the order in which the structure lists them.", "Fixed settings of the search for hops, unless a run says otherwise: BFGS relaxes the defect's forms to 0.015 eV/Å or for 150 steps, whichever comes first. A band starts with 5 to 9 images between its ends, and has springs of 1 eV/Å² and the improved tangent. FIRE moves it to 0.3 eV/Å or for 25 steps, and then, with its top image climbing and looser limits for the others, to 0.04 eV/Å or for 80 steps. A band that passes a resting place is split there. A top image that hasn't settled is then moved on its own, by BFGS. A hop is given up if its ends relax to other places, if over 0.12 eV/Å is left on its top image, or if an atom jumps over 2.2 Å between images. In a larger cell BFGS relaxes each form and saddle to 0.01 eV/Å or for 110 steps, with a saddle kept from moving along its band. Any band still running 120 minutes into the search is stopped, and so is any relaxation at 180 minutes.", "Fixed settings of DFT's correction of a hop: it takes up to 10 quasi-Newton steps, which start from the potential's force constants and move no atom over 0.2 Å. They end once the next is predicted to change the energy by under 0.02 eV, or 0.06 after the last that is allowed, and that change is added. A saddle whose first forces reach 0.15 eV/Å (rms) is also tested by a step off it, if any step is left.", "The remaining notes are on the crystal's structure and ground state.", "A real form can lie above another if it is made at high pressure or temperature. DFT can also misrank two forms, as r²SCAN puts rutile above anatase, and hcp Co above bcc.", "Without a U, r²SCAN can turn an insulating oxide or halide with moments into a metal.", "r²SCAN can give a metal moments that are too large, or that the real one lacks, and can choose the wrong order."], "caution": "Some of these results are doubtful; see the notes after them.", "values": {"barrier_eV": 1.78, "path_crosses_the_crystal": "in all three directions", "hops_calculated_in_DFT": [{"between": "O1 and O2", "length_Å": 2.81, "saddle_above_the_lowest_form_eV": 1.78}, {"between": "O2 and O2", "length_Å": 2.8, "direction": "in the ab plane", "saddle_above_the_lowest_form_eV": 1.83}], "energy_above_the_lowest_form_eV": {"O1": 0.0, "O2": 0.02}, "neighbours_of_the_moving_atom": {"at_the_limiting_saddle": "1 Ru at 1.81 Å and 2 Sr at 2.39 Å", "nearest_other_atom_there": "O at 2.69 Å", "nearest_Ru_there_had_they_not_moved": "1.76 Å", "nearest_Ru_when_it_is_on_its_lattice_site": "2 at 1.98 Å"}, "size_correction_in_the_barrier_eV": -0.01, "by_the_learned_potential_alone": {"barrier_eV": 1.38, "energies_along_the_limiting_hop_without_size_correction_eV": [0.03, 0.34, 1.11, 1.39, 0.96, 0.24, 0.0], "limiting_hop_bows_by_Å": 0.3}}, "structure": {"cell": {"a": 5.519, "c": 7.965}, "sites": [["Sr", "4b", 0, 0.5, 0.25], ["Ru", "4c", 0, 0, 0], ["O", "4a", 0, 0, 0.25], ["O", "8h", 0.2059, 0.7059, 0]], "relaxed_in": "r²SCAN", "starting_structure": "a calculated one from the Materials Project"}, "ground_state": {"method": "r²SCAN", "program": "dft", "energy_above_hull_meV_per_atom": 6, "magnetic_order": "ferromagnetic"}, "notes_on_the_results": {"notes": ["In PET-OMat the perfect supercell is slightly unstable: relaxed from small random shifts, its atoms end up to 0.34 Å from their sites, and its energy falls by 3.8 meV per atom, or 0.30 eV in all. The hops are those of the distorted supercell, with one of each kind standing for the rest.", "As the potential relaxes it, without DFT, the vacancy is lowest at O2. It is 0.03 eV higher at O1.", "The supercell's net moment is 32.0 μB with the vacancy at rest, and 30.0 at the saddle. Each was started from one pattern of spins, and other states of the spins or orbitals, which weren't searched, could shift the barrier.", "On the potential's vacancy and saddle, r²SCAN found forces of 0.18 eV/Å (rms). Relaxing them in r²SCAN moved atoms by up to 0.12 Å. That took 3 steps for the vacancy and 2 steps for the saddle.", "To the potential this lattice is squeezed, with a mean pressure of 3.8 GPa, which can shift its own values. PET-OMat takes no spins as input, and learned mostly from parallel ones.", "In the supercell the potential has 1.39 eV for the saddle that limits its own easiest path, and on the same structures, with no atom moved, a second potential, MACE-MPA-0, has 1.02 eV.", "The search follows a limited number of forms and hops, and can miss a lower path. Of 7 candidate hops, 2 were followed to a saddle.", "The remaining notes are on the crystal's structure and ground state.", "The crystal lies 6 meV per atom above another structure of this formula, one from the Materials Project in space group Pnma.", "The Ru ions lie on a symmetry axis and, by a rough count from the net moment, may have their d level partly filled, and no run started from a Jahn–Teller distortion that alternates from ion to ion. So r²SCAN could have missed a gap that needs such a distortion, or an order of the orbitals or charges.", "The ground state leaves out spin–orbit coupling, which is strong on Ru, and can change or remove the moments, and with them the order and any gap."]}, "run_times": {"this_property": ["The learned potential PET-OMat, relaxations and nudged elastic bands for a vacancy's hops (79 atoms, at least 2 paths, minima and saddles relaxed again with 319 atoms): 2.6 min on 16 vCPUs (AMD EPYC).", "The learned potential PET-OMat, finite-difference Hessian to precondition DFT's steps, 4 runs (79 atoms): 47 to 71 s each on 4 vCPUs (AMD EPYC), summing to 4.3 min.", "r²SCAN single point, 13 runs (79 atoms, 75 k-points, spin-polarised): 3.7 to 8.7 min each on 16 vCPUs (AMD EPYC), summing to 87 min.", "r²SCAN single point (79 atoms, 75 k-points, spin-polarised): 53 min on 16 vCPUs (AMD EPYC).", "Together these used 38 vCPU-hours."]}}